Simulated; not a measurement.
{"material": "amorphous SiO₂/largely crystalline HfO₂ with an oxide layer of 50% In and 50% Sn", "family": "dipole layers between amorphous silica and largely crystalline hafnia", "design": {"dopant": "Sn", "codopant": "In", "share": 50}, "added_cations_1e14_per_cm2": {"In": 3.63, "Sn": 3.63}, "method": "Learned potentials made this structure. NEP89 quenched the two films, and PET-MAD relaxed them, and then, with every mass set to 25 u, melted the middle of the stack at 5000 K, held it at 3200 K for 4.5 ps, cooled it to 1400 K in 9 ps and then to 100 K, and relaxed it. r²SCAN at 500 eV (PAW, Γ point, dipole correction) then relaxed it for up to 12 steps, towards 0.12 eV/Å. Atoms tagged 0 stayed where the potentials put them, and those tagged 2 moved as one body. The undoped stacks' and crystalline oxides' values were calculated beforehand in the DFT code, with the same PAW files. A threshold shift is the vacuum step of a blank, which is the same stack with a layer of HfO₂, less this stack's.", "check_against_measurements": "This method missed its check: for six elements, differences between mean shifts were 0.32 V off, where 0.25 was allowed and predicting no change gives 0.44. That supports a large change's direction, and not its size. The other quantities are unchecked. No measured shift was compared for In. No measured shift was compared for Sn.", "limits": "There is no silicon channel, gate metal or fixed charge, and the layer was put at the interface by hand. The potentials have no explicit long-range electrostatics. PET-MAD's energies favour large dipoles more than r²SCAN's do, so it probably exaggerates differences between layers. The slab's free faces can set its gap. The melt's height is fixed by an assumed volume for each oxide, which the added thickness mostly repeats.", "note": "This is one small glass. Its step scatters from glass to glass by 0.6 to 1.2 V, depending on the layer, so only the mean of many is a prediction. A state's shares are as the DFT code divides it among the atoms, and another division would give other shares.", "zero_of_the_shifts": "The blank only adds HfO₂ to HfO₂, which should shift nothing, yet its vacuum step lies 0.26 ± 0.05 V from that of the stack with no layer, for an unknown cause. So the zero of these shifts is unsure by about that much, and those from the blank were mostly more negative than the measured ones. This layer's mean shift is negative from the blank and positive from the stack with no layer, so the calculation doesn't show which way it moves a threshold.", "threshold_shift_of_all_cells_V": {"mean": -0.106, "standard_error": 0.069, "cells": 125, "mean_from_the_stack_with_no_layer": 0.149}, "r2SCAN": {"vacuum_step_hafnia_less_silica_eV": -2.199, "slab_gap_eV": 2.469, "highest_filled_state_shares": {"Si": 0.03, "O": 0.95, "Hf": 0.0, "Sn": 0.0, "In": 0.02}, "lowest_empty_state_shares": {"Si": 0.01, "O": 0.53, "Hf": 0.05, "Sn": 0.11, "In": 0.3}, "threshold_shift_V": 0.42, "largest_force_left_eV_per_angstrom": 0.837, "dopants": {"In": {"effective_coordination_number": 5.1, "oxygen_bond_angstrom": 2.155, "share_of_its_oxygens_on_Si": 0.55, "share_of_its_oxygens_on_Hf": 0.5}, "Sn": {"effective_coordination_number": 5.2, "oxygen_bond_angstrom": 2.039, "share_of_its_oxygens_on_Si": 0.3, "share_of_its_oxygens_on_Hf": 0.6}}, "Si_O_Si_bridges": 41, "oxygens_on_one_Si": 14, "O_O_bonds": 0}, "structure_from_the_learned_potentials": {"cell_angstrom": [10.5, 10.5, 29.0], "elements": "Si O O Si O O O O O O O O O O Si O O O O Si O Si O Si O O O Si O O Si O Si Si O O O O O Si O O Si Si Si Si Si O O O O O O Si Si O O O Si Si Si Si O O O O O O Si Si O O O O O Hf O O Hf Hf O O O Hf Hf O Hf O Hf O O Hf O O O O O O O O O O Hf Hf O Hf O Hf Hf Hf O O Hf O O O O O O O O Hf O O O O O O Hf O O Hf O Hf Hf O Hf O Hf Hf Hf O O O O Sn O O Sn Sn In In O O O In O O Sn O O O O O In O", "tags": "0110000011001011011111110101001001100110111010111110011011000011000001101222211212122212221112222212212111211111211122111211212112221111222121221111111111111111111111", "positions_angstrom": [[5.218, 5.362, 7.997], [1.314, 6.348, 11.885], [8.78, 3.57, 9.506], [4.324, 3.213, 6.108], [1.137, 1.319, 5.924], [6.629, 0.207, 6.127], [0.399, 10.289, 8.078], [4.559, 6.758, 7.438], [0.496, 4.68, 19.704], [2.0, 0.198, 12.269], [2.836, 3.386, 5.467], [2.194, 7.564, 6.654], [0.806, 8.172, 9.964], [7.838, 1.337, 8.244], [1.91, 3.286, 9.383], [9.639, 6.114, 10.218], [4.456, 1.588, 6.237], [8.89, 9.261, 9.513], [6.445, 6.876, 11.665], [6.849, 0.453, 15.107], [5.302, 5.715, 9.576], [4.091, 10.055, 9.416], [2.685, 0.343, 9.809], [4.857, 3.106, 10.676], [0.028, 6.51, 5.506], [10.37, 0.173, 10.941], [10.154, 7.907, 7.659], [0.136, 7.142, 11.075], [5.563, 3.87, 5.232], [4.366, 4.037, 7.531], [1.662, 0.593, 13.803], [4.326, 9.26, 6.286], [7.028, 4.199, 5.934], [9.792, 4.86, 9.154], [9.912, 8.092, 12.128], [3.38, 8.829, 8.65], [7.637, 2.713, 6.142], [4.978, 9.616, 10.649], [3.444, 3.548, 9.905], [1.472, 2.885, 6.203], [3.88, 6.304, 11.962], [7.692, 9.43, 11.872], [6.928, 8.076, 12.658], [0.607, 7.782, 6.336], [2.564, 6.326, 12.902], [0.201, 0.11, 6.457], [8.799, 10.201, 10.828], [5.392, 4.309, 11.653], [6.605, 1.124, 13.696], [4.548, 1.81, 11.508], [5.533, 8.831, 13.179], [1.792, 2.91, 7.794], [9.182, 0.542, 6.146], [5.264, 5.857, 11.207], [7.706, 2.309, 9.532], [9.522, 5.233, 7.556], [6.179, 2.853, 9.676], [1.225, 2.258, 10.445], [10.381, 8.952, 8.892], [7.81, 1.194, 6.642], [5.103, 0.162, 6.679], [3.623, 8.076, 7.225], [0.873, 4.539, 9.413], [7.94, 1.147, 10.73], [5.194, 0.178, 8.286], [0.514, 9.245, 5.622], [6.644, 5.122, 7.229], [0.252, 3.848, 5.73], [9.777, 5.136, 5.968], [1.463, 0.703, 10.83], [2.223, 5.163, 14.079], [8.309, 4.967, 5.246], [3.76, 4.724, 19.976], [5.616, 8.538, 21.943], [5.617, 5.82, 21.758], [2.119, 7.074, 23.34], [2.118, 5.82, 21.758], [3.904, 1.968, 19.924], [9.113, 5.937, 19.582], [5.614, 1.818, 23.332], [8.953, 4.541, 17.87], [3.864, 0.526, 23.696], [2.213, 2.542, 18.146], [7.365, 9.656, 22.229], [0.366, 4.411, 22.246], [2.113, 3.294, 21.95], [9.653, 0.558, 16.208], [7.362, 2.966, 23.766], [9.112, 1.819, 23.334], [9.115, 3.297, 21.953], [6.006, 7.164, 17.999], [7.265, 2.913, 17.751], [5.593, 10.077, 15.645], [7.365, 8.22, 23.762], [2.109, 0.57, 21.745], [9.12, 5.825, 21.765], [9.112, 0.572, 21.746], [2.118, 8.541, 21.942], [0.788, 4.772, 16.562], [0.363, 2.965, 23.768], [5.614, 0.568, 21.744], [8.904, 9.963, 18.105], [3.865, 4.408, 22.239], [2.17, 0.897, 19.636], [0.356, 1.927, 19.728], [5.79, 5.95, 19.68], [3.867, 8.222, 23.761], [2.029, 6.165, 19.674], [0.286, 3.254, 18.043], [9.142, 5.582, 15.948], [7.38, 9.94, 20.14], [5.63, 9.703, 18.284], [5.616, 7.072, 23.341], [3.961, 7.8, 16.325], [7.305, 1.932, 19.533], [9.187, 1.966, 17.913], [7.362, 0.524, 23.701], [3.869, 5.777, 23.713], [3.882, 9.949, 20.128], [7.453, 7.232, 20.032], [2.23, 9.872, 18.252], [3.866, 9.657, 22.225], [7.449, 4.74, 20.16], [3.885, 7.176, 19.599], [7.366, 5.777, 23.719], [2.799, 10.388, 14.725], [9.116, 8.543, 21.951], [0.277, 9.916, 20.015], [9.101, 0.803, 19.661], [5.616, 3.293, 21.947], [0.374, 5.778, 23.722], [2.112, 1.818, 23.333], [1.789, 7.234, 17.905], [5.542, 0.769, 19.615], [7.39, 8.586, 18.57], [5.838, 4.483, 18.211], [0.367, 9.659, 22.227], [0.361, 0.524, 23.702], [9.118, 7.076, 23.347], [0.31, 8.68, 18.337], [7.365, 4.411, 22.244], [0.311, 7.195, 19.969], [3.863, 2.966, 23.762], [0.37, 8.222, 23.761], [9.077, 7.321, 17.988], [3.985, 3.445, 18.355], [2.777, 7.572, 13.987], [7.822, 7.585, 13.88], [0.92, 3.637, 14.767], [3.872, 8.688, 18.296], [9.669, 8.596, 14.113], [5.373, 5.882, 16.476], [7.428, 1.606, 16.185], [5.369, 2.034, 17.854], [10.424, 7.043, 15.322], [2.013, 6.497, 15.906], [9.594, 4.317, 14.538], [7.178, 5.281, 15.852], [4.19, 9.027, 14.66], [0.339, 2.232, 16.158], [0.282, 9.519, 16.554], [1.799, 2.22, 13.798], [8.245, 10.02, 15.161], [3.567, 4.964, 16.902], [5.865, 0.357, 11.983], [0.135, 0.116, 14.234]]}, "structure_after_r2SCAN": {"cell_angstrom": [10.5, 10.5, 29.0], "elements": "Si O O Si O O O O O O O O O O Si O O O O Si O Si O Si O O O Si O O Si O Si Si O O O O O Si O O Si Si Si Si Si O O O O O O Si Si O O O Si Si Si Si O O O O O O Si Si O O O O O Hf O O Hf Hf O O O Hf Hf O Hf O Hf O O Hf O O O O O O O O O O Hf Hf O Hf O Hf Hf Hf O O Hf O O O O O O O O Hf O O O O O O Hf O O Hf O Hf Hf O Hf O Hf Hf Hf O O O O Sn O O Sn Sn In In O O O In O O Sn O O O O O In O", "tags": "0110000011001011011111110101001001100110111010111110011011000011000001101222211212122212221112222212212111211111211122111211212112221111222121221111111111111111111111", "positions_angstrom": [[5.218, 5.362, 7.997], [1.451, 6.426, 11.711], [8.806, 3.589, 9.508], [4.324, 3.213, 6.108], [1.137, 1.319, 5.924], [6.629, 0.207, 6.127], [0.399, 10.289, 8.078], [4.559, 6.758, 7.438], [0.638, 5.314, 19.23], [2.065, 0.277, 12.128], [2.836, 3.386, 5.467], [2.194, 7.564, 6.654], [0.834, 8.223, 9.952], [7.838, 1.337, 8.244], [1.928, 3.347, 9.353], [9.662, 6.146, 10.223], [4.456, 1.588, 6.237], [8.886, 9.231, 9.506], [6.681, 6.818, 11.715], [6.937, 0.818, 14.69], [5.461, 5.736, 9.552], [4.082, 10.073, 9.381], [2.702, 0.425, 9.675], [4.849, 3.158, 10.698], [0.028, 6.51, 5.506], [10.418, 0.177, 10.848], [10.154, 7.907, 7.659], [0.178, 7.182, 11.046], [5.563, 3.87, 5.232], [4.366, 4.037, 7.531], [1.687, 0.935, 13.566], [4.326, 9.26, 6.286], [7.028, 4.199, 5.934], [9.81, 4.893, 9.145], [9.984, 8.093, 12.16], [3.38, 8.829, 8.65], [7.637, 2.713, 6.142], [4.932, 9.651, 10.668], [3.45, 3.623, 9.914], [1.472, 2.885, 6.203], [4.065, 6.551, 11.773], [7.835, 9.409, 11.897], [7.132, 8.045, 12.697], [0.607, 7.782, 6.336], [2.734, 6.572, 12.666], [0.201, 0.11, 6.457], [8.86, 10.202, 10.791], [5.391, 4.378, 11.661], [7.058, 1.389, 13.199], [4.534, 1.859, 11.53], [5.764, 8.765, 13.238], [1.792, 2.91, 7.794], [9.182, 0.542, 6.146], [5.425, 5.917, 11.163], [7.731, 2.341, 9.508], [9.522, 5.233, 7.556], [6.203, 2.857, 9.729], [1.214, 2.312, 10.385], [10.381, 8.952, 8.892], [7.81, 1.194, 6.642], [5.103, 0.162, 6.679], [3.623, 8.076, 7.225], [0.899, 4.604, 9.382], [7.982, 1.121, 10.666], [5.194, 0.178, 8.286], [0.514, 9.245, 5.622], [6.644, 5.122, 7.229], [0.252, 3.848, 5.73], [9.777, 5.136, 5.968], [1.49, 0.757, 10.7], [2.51, 5.415, 13.826], [8.309, 4.967, 5.246], [3.832, 5.317, 19.552], [5.763, 9.184, 21.456], [5.764, 6.465, 21.272], [2.266, 7.719, 22.854], [2.265, 6.466, 21.272], [4.054, 2.544, 19.448], [9.279, 6.589, 19.091], [5.761, 2.464, 22.845], [9.156, 5.291, 17.322], [4.011, 1.171, 23.21], [2.316, 3.151, 17.745], [7.512, 10.302, 21.742], [0.513, 5.057, 21.759], [2.26, 3.939, 21.463], [9.631, 1.094, 15.818], [7.51, 3.611, 23.279], [9.26, 2.464, 22.848], [9.263, 3.942, 21.467], [6.413, 7.623, 17.403], [7.309, 3.554, 17.09], [5.477, 10.746, 15.076], [7.512, 8.866, 23.276], [2.256, 1.215, 21.258], [9.267, 6.47, 21.278], [9.26, 1.217, 21.259], [2.265, 9.186, 21.455], [1.013, 5.146, 16.1], [0.51, 3.61, 23.281], [5.761, 1.213, 21.258], [9.086, 10.662, 17.693], [4.013, 5.054, 21.752], [2.252, 1.507, 19.154], [0.429, 2.556, 19.253], [5.982, 6.596, 19.198], [4.014, 8.867, 23.274], [2.209, 6.752, 19.21], [0.361, 3.878, 17.594], [9.12, 6.002, 15.227], [7.506, 10.589, 19.648], [5.762, 10.251, 17.78], [5.764, 7.718, 22.854], [4.149, 8.306, 15.99], [7.366, 2.585, 19.04], [9.2, 2.691, 17.422], [7.51, 1.169, 23.215], [4.016, 6.422, 23.227], [3.981, 10.538, 19.618], [7.562, 7.911, 19.584], [2.323, 10.52, 17.716], [4.014, 10.302, 21.738], [7.643, 5.404, 19.678], [4.117, 7.76, 19.036], [7.514, 6.423, 23.232], [2.68, 10.668, 14.602], [9.264, 9.188, 21.464], [0.467, 10.568, 19.562], [9.142, 1.525, 19.2], [5.763, 3.938, 21.46], [0.521, 6.423, 23.235], [2.26, 2.464, 22.846], [1.957, 7.859, 17.474], [5.698, 1.376, 19.099], [7.564, 9.202, 18.073], [5.909, 5.038, 17.871], [0.515, 10.304, 21.74], [0.508, 1.169, 23.215], [9.266, 7.721, 22.86], [0.465, 9.287, 17.918], [7.512, 5.056, 21.757], [0.502, 7.825, 19.525], [4.011, 3.612, 23.276], [0.518, 8.867, 23.274], [9.255, 8.048, 17.635], [4.097, 4.016, 17.948], [2.867, 7.898, 13.678], [8.039, 7.504, 13.965], [1.133, 3.985, 14.403], [3.952, 9.329, 17.817], [9.89, 9.031, 14.043], [5.551, 6.337, 16.043], [7.571, 1.989, 15.709], [5.471, 2.628, 17.304], [10.608, 7.345, 15.017], [2.158, 6.892, 15.585], [9.797, 4.653, 14.04], [7.173, 5.127, 15.554], [4.186, 9.448, 14.316], [0.484, 2.621, 15.786], [0.2, 9.896, 16.034], [1.94, 2.535, 13.408], [8.206, 10.239, 14.963], [3.697, 5.541, 16.541], [6.002, 0.463, 11.74], [0.082, 0.641, 13.873]]}, "run_times": ["melt and quench of 2 cells with the learned potential PET-MAD, 64 runs (166 atoms): 2,500 to 6,075 s each on 4 vCPUs (AMD EPYC, Intel Xeon).", "r²SCAN relaxation, 127 runs (166 atoms): 131 to 1,155 s each on 16 vCPUs (AMD EPYC, Intel Xeon).", "HSE06 single point, 4 runs (166 atoms): 437 to 1,219 s each on 16 vCPUs (AMD EPYC, Intel Xeon)."]}